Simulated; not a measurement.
{"formula": "LiMnFeO4", "space_group": "Imma", "property": "phonon spectrum", "method": {"name": "harmonic phonons by finite displacements in r²SCAN+U", "program": "The DFT code for the forces and phonopy 4.13 for the interpolation, with our own scripts for the force constants and sums", "known_error": "In our tests of r²SCAN on magnetic insulators, mostly with a U, the highest optical frequency at Γ, without any longitudinal shift, was typically 1% from the measured one and at worst 35% (17 crystals), and the entropy, which lacks the spins' part, up to 22% too low (4)."}, "notes": ["The force constants are from frozen waves at 5 distinct wavevectors, on a superlattice that is at least 11 Å across.", "The LO–TO splitting is from Born charges and ε∞ found by perturbation theory with PBEsol+U, on the crystal as relaxed in PBEsol+U, with a U of 3.5 eV on Fe and 3.9 eV on Mn, so the longitudinal modes and the highest frequency are less sure than the rest.", "The optical frequencies at Γ are without the shift of the longitudinal modes.", "The sums over the modes are given whether or not the crystal survives to each temperature, and leave out anharmonicity, thermal expansion and the spins' part.", "The forces are those of its calculated ferrimagnetic order at 0 K.", "An instability between the calculated wavevectors could be missed, as could a weak one to a uniform strain.", "The Debye temperature is that of a Debye spectrum with the same mean frequency, and can lie far from the usual one, which rests on the sound waves.", "The dispersion's lines are in the reciprocal axes of the conventional cell, and run from Γ up to the wave that doubles the primitive cell. A point with * is interpolated, which is least sure for the lowest branches, and can make a real mode imaginary. At ζ = 0 the longitudinal modes have their shift for that direction.", "Wavevectors q are in the reciprocal axes of the conventional cell.", "The remaining notes are on the crystal's structure and ground state.", "In our tests on oxides, the gap in r²SCAN with a U missed measured ones by 0.5 eV on average, and was about as often too wide as too narrow.", "r²SCAN+U can choose the wrong magnetic order, or give one to a crystal that really has none."], "structure": {"cell": {"a": 5.757, "b": 5.905, "c": 8.33}, "sites": [["Li", "4e", 0, 0.25, 0.6148], ["Mn", "4c", 0.25, 0.25, 0.25], ["Fe", "4a", 0, 0, 0], ["O", "8h", 0, 0.0335, 0.2451], ["O", "8i", 0.2334, 0.25, 0.0223]], "relaxed_in": "r²SCAN+U (U = 1.7 eV on Mn and 2.5 eV on Fe)", "starting_structure": "a calculated one from the Materials Project"}, "values": {"has_imaginary_modes": false, "highest_frequency_cm-1": 682, "optical_frequencies_at_gamma_cm-1": [132, 140, 172, 236, 238, 272, 280, 281, 327, 331, 366, 370, 373, 383, 387, 396, 406, 409, 417, 423, 436, 436, 447, 456, 457, 487, 495, 500, 504, 515, 532, 571, 572, 579, 584, 599, 600, 607, 629], "highest_longitudinal_frequency_at_gamma_cm-1": 670, "frequencies_at_zone_boundary_cm-1": {"q = (0, 1/2, 1/2)": [91, 93, 162, 166, 166, 185, 212, 259, 272, 286, 288, 307, 332, 370, 380, 380, 389, 396, 404, 405, 411, 429, 430, 437, 444, 455, 463, 464, 468, 492, 515, 520, 523, 556, 559, 566, 580, 592, 595, 607, 642, 665], "q = (1/2, 0, 1/2)": [93, 101, 127, 186, 190, 196, 198, 232, 249, 286, 314, 315, 342, 345, 358, 365, 383, 387, 415, 417, 421, 431, 432, 446, 454, 462, 463, 478, 480, 499, 504, 517, 531, 540, 543, 568, 583, 591, 605, 606, 641, 682], "q = (0, 0, 1)": [94, 143, 160, 174, 175, 213, 222, 232, 253, 288, 298, 335, 342, 345, 358, 375, 383, 396, 401, 419, 432, 432, 436, 441, 441, 461, 462, 464, 475, 476, 495, 530, 540, 553, 572, 576, 593, 594, 601, 602, 631, 634], "q = (1/2, 1/2, 0)": [121, 121, 160, 160, 214, 214, 220, 220, 269, 269, 309, 309, 337, 337, 358, 358, 399, 399, 418, 418, 433, 433, 439, 439, 457, 457, 467, 467, 475, 475, 524, 524, 541, 541, 578, 578, 589, 589, 595, 595, 632, 632]}, "dispersion_cm-1": {"(ζ, 0, 0)": {"ζ = 0": [0, 0, 0, 132, 140, 173, 236, 238, 272, 280, 281, 327, 331, 366, 370, 373, 383, 396, 406, 409, 410, 423, 435, 436, 447, 456, 457, 465, 495, 500, 504, 515, 532, 564, 571, 579, 584, 599, 600, 607, 629, 656], "ζ = 1/2*": [81, 131, 148, 151, 153, 211, 217, 235, 244, 282, 320, 323, 337, 341, 347, 382, 384, 387, 403, 412, 424, 438, 440, 449, 451, 463, 465, 468, 473, 496, 508, 526, 532, 533, 557, 571, 576, 599, 603, 620, 632, 666], "ζ = 1": [94, 143, 160, 174, 175, 213, 222, 232, 253, 288, 298, 335, 342, 345, 358, 375, 383, 396, 401, 419, 432, 432, 436, 441, 441, 461, 462, 464, 475, 476, 495, 530, 540, 553, 572, 576, 593, 594, 601, 602, 631, 634]}, "(0, ζ, 0)": {"ζ = 0": [0, 0, 0, 133, 140, 172, 236, 242, 272, 280, 281, 331, 362, 366, 370, 373, 383, 387, 406, 409, 417, 421, 423, 435, 436, 456, 457, 487, 495, 500, 504, 515, 532, 537, 571, 571, 579, 599, 600, 607, 629, 650], "ζ = 1/2*": [89, 124, 152, 157, 175, 184, 193, 256, 272, 284, 299, 312, 335, 365, 367, 372, 388, 393, 400, 413, 424, 431, 435, 436, 440, 453, 464, 476, 487, 498, 501, 515, 527, 547, 558, 559, 592, 599, 600, 616, 627, 648], "ζ = 1": [94, 143, 160, 174, 175, 213, 222, 232, 253, 288, 298, 335, 342, 345, 358, 375, 383, 396, 401, 419, 432, 432, 436, 441, 441, 461, 462, 464, 475, 476, 495, 530, 540, 553, 572, 576, 593, 594, 601, 602, 631, 634]}, "(0, 0, ζ)": {"ζ = 0": [0, 0, 0, 132, 140, 172, 238, 241, 272, 281, 290, 327, 331, 366, 370, 373, 383, 387, 396, 409, 417, 423, 435, 436, 447, 456, 457, 472, 487, 500, 504, 506, 532, 562, 571, 579, 584, 596, 599, 600, 629, 670], "ζ = 1/2*": [83, 95, 139, 143, 155, 175, 229, 239, 266, 286, 297, 308, 349, 356, 368, 373, 383, 400, 416, 418, 420, 422, 432, 434, 441, 448, 456, 474, 479, 482, 495, 530, 532, 555, 559, 565, 594, 599, 602, 617, 629, 657], "ζ = 1": [94, 143, 160, 174, 175, 213, 222, 232, 253, 288, 298, 335, 342, 345, 358, 375, 383, 396, 401, 419, 432, 432, 436, 441, 441, 461, 462, 464, 475, 476, 495, 530, 540, 553, 572, 576, 593, 594, 601, 602, 631, 634]}}, "density_of_states": {"bin_width_cm-1": 40, "percent_of_modes": [0, 1, 3, 5, 5, 5, 4, 5, 5, 9, 13, 13, 6, 8, 9, 7, 2, 0]}, "mean_frequency_cm-1": 404, "mean_frequency_by_element_cm-1": {"Li": 395, "Mn": 334, "Fe": 246, "O": 464}, "debye_temperature_of_the_mean_frequency_K": 775, "widest_gap_cm-1": 0, "zero_point_energy_meV_per_atom": 75.2, "vibrational_free_energy_meV_per_atom": {"50 K": 75, "100 K": 74, "200 K": 69, "298 K": 57, "600 K": -13, "1000 K": -161}, "vibrational_entropy_J_per_K_mol_atoms": {"50 K": 0.4, "100 K": 2.3, "200 K": 8.3, "298 K": 14.6, "600 K": 29.2, "1000 K": 41.2}, "isochoric_heat_capacity_J_per_K_mol_atoms": {"50 K": 1.2, "100 K": 4.8, "200 K": 13.2, "298 K": 18.1, "600 K": 22.9, "1000 K": 24.2}, "isochoric_specific_heat_at_298_K_J_per_g_K": 0.696, "mean_on_site_force_constant_N_per_m": {"Li": 67, "Mn": 443, "Fe": 254, "O": 217}, "rms_displacement_along_one_axis_at_298_K_Å": {"Li": 0.103, "Mn": 0.058, "Fe": 0.07, "O": 0.07}, "rms_displacement_along_one_axis_at_0_K_Å": {"Li": 0.081, "Mn": 0.035, "Fe": 0.04, "O": 0.051}, "rms_displacement_by_axis_at_298_K_Å": {"Li": {"a": 0.093, "b": 0.116, "c": 0.1}, "Mn": {"a": 0.054, "b": 0.063, "c": 0.057}, "Fe": {"a": 0.074, "b": 0.066, "c": 0.07}, "O": {"a": 0.068, "b": 0.072, "c": 0.069}}}, "ground_state": {"method": "r²SCAN+U", "program": "dft", "energy_above_hull_meV_per_atom": 19, "magnetic_order": "ferrimagnetic"}, "notes_on_the_results": {"notes": ["The zone's boundary is listed only where a wave doubles the cell. The softest mode there has 35% of its kinetic energy on Fe, 33% on Mn and 30% on O, and moves the atoms mostly along a. Fe moves furthest.", "The spectrum has no gap wider than 6 cm⁻¹."]}, "run_times": {"this_property": ["r²SCAN+U single point (14 atoms, 6×6×6 k-mesh, spin-polarised): 34 s on 4 vCPUs (Intel Xeon).", "r²SCAN+U single point, 64 runs (spin-polarised): from 15 s (14 atoms, 6×6×6 k-mesh) to 2.0 min (28 atoms, 108 k-points) on 16 vCPUs, summing to 50 min.", "PBEsol+U single point, 3 runs (14 atoms, spin-polarised): from 12 s (4×4×4 k-mesh) to 36 s (384 k-points) on 4 vCPUs (Intel Xeon), summing to 79 s.", "PBEsol+U relaxation (14 atoms, 5×5×5 k-mesh, spin-polarised, 6 steps): 8 s on 16 vCPUs (Intel Xeon).", "PBEsol+U single point with band energies (14 atoms, 300 k-points, bands at 176 k-points, spin-polarised): 43 s on 16 vCPUs (Intel Xeon).", "PBEsol+U single point with band energies, 2 runs (14 atoms, 300 k-points, spin-polarised): 30 s (bands at 9 k-points) and 30 s (bands at 10 k-points) on 4 vCPUs (Intel Xeon).", "PBEsol+U DFPT permittivity and Born charges with their ground state (14 atoms, 5×5×5 k-mesh, further k-points of its own for the field's response, spin-polarised): 42 s on 16 vCPUs (Intel Xeon).", "phonopy, phonon spectrum and thermal properties from given force constants (14 atoms): 6 s on 4 vCPUs (AMD EPYC).", "phonopy, phonon density of states from given force constants (14 atoms): 4 s on 4 vCPUs (AMD EPYC).", "phonopy, phonon dispersion from given force constants (14 atoms): 3 s on 4 vCPUs (AMD EPYC).", "Together these used 14 vCPU-hours."]}}